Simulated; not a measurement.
{"formula": "Ba4InIrO8", "space_group": "Cmmm", "property": "effective masses", "method": {"name": "r²SCAN without spin–orbit coupling or phonons, as the bare bands' conductivity masses, averaged over each edge's carriers at 300 K", "program": "The DFT code and BoltzTraP2 26.3.1", "known_error": "We have no test on magnets or on bands as narrow as its electrons' and holes', whose masses depend strongly on the functional, and whose real carriers often hop as small polarons."}, "notes": ["A carrier's mass is the harmonic mean over directions.", "The distance to the next band is the least at one k-point, among the states within 0.1 eV of the edge.", "The masses are averaged over magnetic domains.", "Spin–orbit coupling on its heavy atoms can change the masses markedly.", "The moments are held in their order, which a real crystal may have lost at 300 K. Another order, even of nearly the same energy, can halve or double a heavy mass.", "Values are capped at 50 mₑ. A heavier mass is only rough, and the interpolation's noise can make it far too light.", "The remaining notes are on the crystal's structure and ground state.", "The magnetic orders were compared without spin–orbit coupling, which is strong on Ir, and can change which is lowest.", "r²SCAN can choose the wrong magnetic order, or give one to a crystal that really has none."], "caution": "Some of these results are doubtful; see the notes after them.", "values": {"electron_mass_mₑ": 13, "electron_masses_by_direction_mₑ": {"along a": 11, "along c": 14, "along b": 14}, "electron_density_of_states_mass_mₑ": 15, "effective_density_of_conduction_states_at_300_K_per_cm3": 1.4e+21, "distance_to_the_next_conduction_band_of_its_spin_eV": 0.0, "hole_mass_mₑ": 5.1, "hole_masses_by_direction_mₑ": {"along a": 3.2, "along c": 3.6, "along b": "over 50"}, "hole_density_of_states_mass_mₑ": 6.5, "effective_density_of_valence_states_at_300_K_per_cm3": 4.2e+20, "distance_to_the_next_valence_band_of_its_spin_eV": 0.36}, "structure": {"cell": {"a": 5.904, "b": 13.144, "c": 5.906}, "sites": [["Ba", "4i", 0, 0.3572, 0], ["Ba", "4j", 0, 0.1421, 0.5], ["In", "2a", 0, 0, 0], ["Ir", "2c", 0.5, 0, 0.5], ["O", "4i", 0, 0.1606, 0], ["O", "4j", 0, 0.3515, 0.5], ["O", "8o", 0.2582, 0, 0.2645]], "relaxed_in": "r²SCAN", "starting_structure": "a guess, made by putting other elements into another crystal's structure, and relaxing or resizing it with learned potentials"}, "ground_state": {"method": "r²SCAN", "program": "dft", "energy_above_hull_meV_per_atom": 0, "magnetic_order": "antiferromagnetic"}, "notes_on_the_results": {"notes": ["Holes: 3.24 mₑ along a, 3.62 along c and 290 along b, with a harmonic mean of 5.10. Their density-of-states mass, with all bands and valleys, is 6.51 mₑ. At the edge's own wavevector, the next band of its spin lies 0.55 eV lower. Among the states within 0.1 eV of the edge, that vertical distance falls to about 0.36 eV.", "The gap of these bands, 0.34 eV, is well under HSE06's, 1.59, but HSE06 can overstate the gaps of such compounds, so either may be the nearer.", "The real crystal may be a metal, without these band edges.", "The magnetic cell is twice as large as the crystal's primitive cell. That folds the bands, so the next band can be the same one, brought from another wavevector.", "The remaining notes are on the crystal's structure and ground state.", "Without a U, the gap in r²SCAN of a compound with moments on an open d shell can be several times too narrow.", "By the formula's charges, its Ir has four 5d electrons, and in an octahedron spin–orbit coupling usually leaves such an ion with no moment (J = 0). So the real crystal may well have no moments on Ir, and no order of them. In our tests K₂OsBr₆ and Ba₂YIrO₆ kept their moments even with the coupling, though both are really non-magnetic (Warzanowski et al., doi:10.1103/PhysRevB.108.125120, 2023; and Hammerath et al., arXiv:1707.06027, 2017)."]}, "run_times": {"this_property": ["r²SCAN single point with band energies, 5 runs (28 atoms, 150 k-points, spin-polarised): from 24 s (bands at 1 k-point) to 2.0 min (bands at 320 k-points) on 16 vCPUs (AMD EPYC), summing to 6.3 min.", "BoltzTraP2, band interpolation and Boltzmann transport (28 atoms, 8 bands, 258 irreducible k-points): 4 s on 4 vCPUs (Intel Xeon).", "Together these used 1.7 vCPU-hours."]}}